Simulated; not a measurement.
{"formula": "Nb3Br8", "space_group": "R-3m", "property": "relaxed structure and formation energy", "method": {"name": "r²SCAN+rVV10", "program": "dft", "known_error": "On layered crystals in our tests, it missed measured formation enthalpies by 0.08 eV per atom and volumes by 1.9% on average. Its competing phases and elements may have used any of our builds. Put on one zero, their energies agreed within 0.13 meV per atom in nine of ten, but about one magnetic run in fifty ended in another state."}, "notes": ["A learned potential took the relaxation's first steps, and DFT finished it. No distortion of lower symmetry was looked for, except any that an order of spins or orbitals brings, so the crystal may be unstable against one.", "The hull is built from a list of measured and predicted phases of these elements, in the same method. Most of those were relaxed by a learned potential and then loosely by DFT, which in a few left the potential's cell as it was.", "In our tests the cohesive energies of 22 transition metals missed by 0.4 eV per atom on average, and a compound carries its elements' errors in proportion.", "A label such as Br1 counts that element's sites, in the structure's order.", "The formation energy is relative to bcc Nb and solid Br₂.", "r²SCAN+rVV10 can choose the wrong magnetic order, or give one to a crystal that really has none."], "caution": "Some of these results are doubtful; see the notes after them.", "values": {"formation_energy_eV_per_atom": -1.123, "energy_above_hull_meV_per_atom": 0, "cohesive_energy_eV_per_atom": 4.05, "band_gap_eV": 0.58, "gap_is_direct": false, "least_direct_gap_eV": 0.63, "density_g_per_cm3": 5.38, "volume_Å3_per_atom": 25.77, "magnetic_order": "antiferromagnetic", "kind_of_order_is_decided_in_this_method": true, "net_moment_μB_per_formula_unit": 0.0, "dimensions_of_bonding": 2, "is_polar": false, "nearest_neighbours_Å": {"Nb–Br": 2.57}, "neighbours": {"Nb": "6 Br at 2.57 to 2.82 Å and 2 Nb at 2.86 Å [NbBr₆ octahedron, angles 79 to 112°]", "Br1": "3 Nb at 2.82 Å", "Br2": "3 Nb at 2.58 Å", "Br3": "2 Nb at 2.70 Å (103° apart)", "Br4": "2 Nb at 2.57 Å (68° apart)"}, "lowest_mixture_of_other_formulas": [{"formula": "Nb3Br7", "space_group": "Cmce", "share_of_atoms": 0.727, "formation_energy_eV_per_atom": -1.075, "structure_is_by_analogy": true}, {"formula": "NbBr4", "space_group": "C2/m", "share_of_atoms": 0.273, "formation_energy_eV_per_atom": -1.057, "structure_is_from": "the Materials Project"}], "energy_above_that_mixture_meV_per_atom": -53}, "measured": ["Measured at an unlisted temperature: a = 7.080 Å and c = 38.975 Å (Journal of the Less-Common Metals 11, 31, 1966; COD 1539108). The relaxed volume is 0.5% larger. In the measured cell, the relaxed fractional coordinates put every atom within 0.03 Å of its measured place.", "The measured optical gap is 0.37 eV, at room temperature, from a Tauc plot of absorption, on a single crystal, taken here to be of the form with space group R-3m (Date et al., arXiv:2410.16199, 2024).", "Measurements find no magnetic order, by magnetic susceptibility, on an assembly of single crystals (with a singlet ground state; Pasco et al., arXiv:1907.10108, 2019).", "The measured highest Raman-active phonon that isn't an LO mode is 310 cm⁻¹, at room temperature, by Raman spectroscopy, on a thick exfoliated flake (Jeff et al., 2025).", "Measured: density 5.404 g/cm³ (β, X-ray density).", "Measured: optical gap 0.37 eV (layer-dimerized low-temperature phase, single crystal, FTIR transmission spectroscopy).", "Measured: volume 25.64 Å³/atom (diffraction)."], "structure": {"cell": {"a": 7.087, "c": 39.099}, "sites": [["Nb", "18h", 0.1343, 0.8657, 0.4154], ["Br", "6c", 0, 0, 0.2151], ["Br", "6c", 0, 0, 0.3648], ["Br", "18h", 0.1636, 0.8364, 0.9546], ["Br", "18h", 0.1666, 0.8334, 0.5398]], "relaxed_in": "r²SCAN+rVV10", "before_relaxation": {"source": "a measured one from the Crystallography Open Database", "space_group": "R-3m", "cell": {"a": 7.08, "c": 38.975}, "sites": [["Nb", "18h", 0.1357, 0.8643, 0.4159], ["Br", "6c", 0, 0, 0.2152], ["Br", "6c", 0, 0, 0.3648], ["Br", "18h", 0.163, 0.837, 0.9545], ["Br", "18h", 0.1663, 0.8337, 0.5398]]}}, "notes_on_the_results": {"notes": ["Through its 6 Br, Nb shares edges with 4 Nb.", "The strongest bonds, judged by their lengths, form layers, and the shortest contact between those is Br–Br at 3.66 Å.", "Another structure of this formula, one built by analogy with a form of Nb₃Cl₈, in space group P-3m1, lies 1 meV per atom above the crystal, which counts as a tie, and has nearly the same volume.", "The band gap is indirect, from the zone-boundary point k = (0, 0, 1.5) to the zone-boundary point k = (0.5, 0, 0.5). The least direct gap lies at the zone-boundary point k = (0, 0, 1.5). Here k is in the reciprocal axes of the conventional cell.", "Where a spin is spread over several atoms, as here, the gap in r²SCAN+rVV10 was typically about half of HSE06's in our tests."]}, "run_times": {"relaxation_and_ground_state": ["r²SCAN+rVV10 single point, 18 runs (spin-polarised): from 6 s to 28 s (both of those: 44 atoms, 16 k-points, light settings) on 16 vCPUs (AMD EPYC), summing to 4.3 min.", "r²SCAN+rVV10 single point (22 atoms, 32 k-points, light settings): 10 s on 4 vCPUs (AMD EPYC).", "r²SCAN+rVV10 relaxation, 3 runs (22 atoms, spin-polarised): from 16 s (81 k-points, 2 steps) to 41 s (81 k-points, 5 steps) on 16 vCPUs, summing to 88 s.", "r²SCAN+rVV10 single point with band energies, 2 runs (22 atoms, 81 k-points, spin-polarised): 33 s (bands at 28 k-points) and 43 s (bands at 48 k-points) on 16 vCPUs (AMD EPYC).", "Together these used 1.9 vCPU-hours."]}}